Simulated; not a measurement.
{"formula": "GaF3", "space_group": "R-3c", "property": "relaxed structure and ground state", "method": {"name": "r²SCAN+D4", "program": "dft", "in_general": "The crystal is relaxed with density functional theory in a plane-wave PAW code, using r²SCAN+D4, with spin. That is r²SCAN, a meta-GGA functional, with the D4 correction for dispersion forces. DFT starts from a learned potential's guess (PET-MAD or PET-OMat) where that lies near the starting structure, and from the starting structure too where the guess goes far. A few collinear magnetic orders are tried wherever a moment survives, and the relaxation keeps the starting symmetry unless such an order lowers it. All this is at 0 K, for perfectly ordered crystals, without zero-point energy, spin–orbit coupling or a Hubbard U. D4 adds an attraction between pairs of atoms, whose strength goes by their elements, their numbers of neighbours and their estimated charges, and a term for triples. For many elements the pairs' strength can change abruptly with the number of neighbours, which put steps of up to 40 meV per atom in the energies of their measured crystals as we scaled the cells. Such steps turned up with Be, Na, Mg, K, Ca, Cr, Mn, Fe, Co, Ni, Rb, Sr, Tc, Ru, Pd, In, Sn, Cs, Ba, Eu, Re, Os, Tl and Pb, though seldom with some of them. Smaller ones, of up to about 7 meV per atom, also turned up with some of the other elements, most often Mo and W."}, "structure": {"cell": {"a": 4.886, "c": 13.107}, "sites": [["Ga", "6b", 0, 0, 0], ["F", "18e", 0.3738, 0, 0.25]], "relaxed_in": "r²SCAN+D4", "starting_structure": "a measured one from the Crystallography Open Database", "before_relaxation": {"space_group": "R-3c", "cell": {"a": 5.012, "c": 12.99}, "sites": [["Ga", "6b", 0, 0, 0], ["F", "18e", 0.3924, 0, 0.25]]}}, "values": {"volume_Å3_per_atom": 11.29, "density_g_per_cm3": 4.66, "formation_energy_eV_per_atom": -2.923, "band_gap_eV": 6.29, "least_direct_gap_eV": 6.32, "magnetic_order": "none"}, "measured": ["Measured at an unlisted temperature: a = 5.012 Å and c = 12.990 Å (Zeitschrift für Kristallographie - New Crystal Structures 216, 18, 2001; COD 8100893). The relaxed volume is 4.1% smaller. In the measured cell, the relaxed fractional coordinates put every atom within 0.10 Å of its measured place."], "notes_on_the_results": {"notes": ["Relaxed GaF₃: space group R-3c, 8 atoms in the primitive cell, 11.29 Å³ per atom, 4.66 g/cm³", "Neighbours: Ga has 6 F at 1.89 Å [GaF₆ octahedron]. F has 2 Ga at 1.89 Å (142° apart). The shortest Ga–Ga distance is 3.57 Å.", "Formation energy: −2.923 eV per atom, from α-Ga (space group Cmce) and F₂ molecules.", "Magnetism: no moments survive from a start with parallel spins.", "Band gap (r²SCAN+D4): 6.29 eV, indirect, from a point near k = (0.12, 0.12, 0) to Γ. The least direct gap is 6.32 eV, at Γ. Here k is in the reciprocal axes of the conventional cell."]}, "run_times": {"this_calculation": ["r²SCAN+D4 single point, 2 runs (8 atoms): 7 s (100 k-points, spin-polarised) and 8 s (432 k-points) on 4 vCPUs.", "r²SCAN+D4 relaxation (8 atoms, 100 k-points, 6 steps): 16 s on 4 vCPUs (AMD EPYC).", "r²SCAN+D4 single point with band energies, 2 runs (8 atoms, 100 k-points): 2 s (bands at 11 k-points) and 8 s (bands at 102 k-points) on 4 vCPUs.", "Together these used 2.7 vCPU-minutes."]}}